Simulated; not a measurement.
{"material": "amorphous SiO₂/largely crystalline HfO₂ with an oxide layer of 75% Nb and 25% Th", "family": "dipole layers between amorphous silica and largely crystalline hafnia", "design": {"dopant": "Nb", "codopant": "Th", "share": 25}, "added_cations_1e14_per_cm2": {"Nb": 5.44, "Th": 1.81}, "method": "Learned potentials made this structure. NEP89 quenched the two films, and PET-MAD relaxed them, and then, with every mass set to 25 u, melted the middle of the stack at 5000 K, held it at 3200 K for 4.5 ps, cooled it to 1400 K in 9 ps and then to 100 K, and relaxed it. r²SCAN at 500 eV (PAW, Γ point, dipole correction) then relaxed it for up to 12 steps, towards 0.12 eV/Å. Atoms tagged 0 stayed where the potentials put them, and those tagged 2 moved as one body. The undoped stacks' and crystalline oxides' values were calculated beforehand in the DFT code, with the same PAW files. A threshold shift is the vacuum step of a blank, which is the same stack with a layer of HfO₂, less this stack's.", "check_against_measurements": "This method missed its check: for six elements, differences between mean shifts were 0.32 V off, where 0.25 was allowed and predicting no change gives 0.44. That supports a large change's direction, and not its size. The other quantities are unchecked. No measured shift was compared for Nb. No measured shift was compared for Th.", "limits": "There is no silicon channel, gate metal or fixed charge, and the layer was put at the interface by hand. The potentials have no explicit long-range electrostatics. PET-MAD's energies favour large dipoles more than r²SCAN's do, so it probably exaggerates differences between layers. The slab's free faces can set its gap. The melt's height is fixed by an assumed volume for each oxide, which the added thickness mostly repeats.", "note": "This is one small glass. Its step scatters from glass to glass by 0.6 to 1.2 V, depending on the layer, so only the mean of many is a prediction. A state's shares are as the DFT code divides it among the atoms, and another division would give other shares.", "zero_of_the_shifts": "The blank only adds HfO₂ to HfO₂, which should shift nothing, yet its vacuum step lies 0.26 ± 0.05 V from that of the stack with no layer, for an unknown cause. So the zero of these shifts is unsure by about that much, and those from the blank were mostly more negative than the measured ones. This layer's mean shift is negative from the blank and positive from the stack with no layer, so the calculation doesn't show which way it moves a threshold.", "threshold_shift_of_all_cells_V": {"mean": -0.131, "standard_error": 0.058, "cells": 126, "mean_from_the_stack_with_no_layer": 0.15}, "r2SCAN": {"vacuum_step_hafnia_less_silica_eV": -1.617, "slab_gap_eV": 3.076, "highest_filled_state_shares": {"Si": 0.03, "O": 0.95, "Hf": 0.0, "Th": 0.01, "Nb": 0.01}, "lowest_empty_state_shares": {"Si": 0.0, "O": 0.31, "Hf": 0.05, "Th": 0.0, "Nb": 0.64}, "threshold_shift_V": 0.351, "largest_force_left_eV_per_angstrom": 0.383, "dopants": {"Nb": {"effective_coordination_number": 5.21, "oxygen_bond_angstrom": 1.96, "share_of_its_oxygens_on_Si": 0.21, "share_of_its_oxygens_on_Hf": 0.72}, "Th": {"effective_coordination_number": 6.14, "oxygen_bond_angstrom": 2.348, "share_of_its_oxygens_on_Si": 0.83, "share_of_its_oxygens_on_Hf": 0.42}}, "Si_O_Si_bridges": 40, "oxygens_on_one_Si": 16, "O_O_bonds": 0}, "structure_from_the_learned_potentials": {"cell_angstrom": [10.5, 10.5, 30.0], "elements": "Si O Si O O O O O O Si O O Si O O O Si O O O Si O O O Si O O O O O Si O Si Si Si Si Si Si O O O O O Si Si O O O Si O O Si O Si Si O O Si O Si O O O O Si O O O O O Si O O O O Hf O O O O Hf O O Hf O Hf Hf O O O O O Hf O Hf O Hf O Hf Hf Hf O Hf O Hf O Hf O Hf O O Hf O O Hf O Hf O O O O O O Hf Hf Hf Hf O O O O Hf O O O O O O O O O Hf O O O O O Th O Nb Nb O O O Nb O O O O Th O O O Nb O O Nb O O O Nb", "tags": "110101100111101110000000111110101111000111001001001010011001101110010001122221121222121211112112111212122211222112112211121112211222222211112212111111111111111111111111111", "positions_angstrom": [[1.559, 7.249, 13.181], [3.849, 2.557, 11.015], [9.562, 9.841, 6.64], [10.48, 2.555, 16.386], [8.583, 8.67, 6.032], [2.076, 3.989, 12.318], [5.549, 0.442, 11.234], [3.155, 3.699, 8.195], [9.185, 4.072, 5.935], [4.214, 7.352, 11.464], [3.163, 0.127, 10.259], [9.931, 10.346, 11.407], [7.846, 7.744, 9.81], [2.905, 9.26, 7.928], [3.745, 8.034, 10.064], [6.211, 3.823, 10.182], [2.764, 9.232, 9.537], [1.441, 1.63, 7.631], [7.373, 2.01, 6.115], [2.531, 6.176, 7.645], [7.741, 3.559, 6.566], [5.068, 5.57, 7.925], [2.299, 7.861, 5.704], [6.284, 1.317, 8.386], [4.012, 0.982, 11.332], [0.486, 0.087, 16.339], [9.39, 8.028, 10.202], [5.248, 6.147, 11.237], [7.198, 10.078, 13.021], [8.574, 0.166, 7.657], [6.167, 9.561, 11.841], [7.752, 3.458, 8.222], [3.757, 1.05, 14.428], [7.003, 2.58, 9.373], [6.557, 5.235, 10.949], [10.236, 1.208, 15.433], [7.122, 0.737, 7.13], [2.515, 6.272, 6.027], [0.587, 4.054, 7.651], [3.607, 0.643, 12.874], [9.323, 1.465, 18.965], [3.22, 5.114, 10.098], [2.121, 0.061, 5.727], [1.067, 1.28, 6.062], [7.626, 4.458, 13.863], [4.037, 5.784, 5.551], [10.129, 0.573, 5.728], [1.233, 8.956, 9.905], [3.575, 5.255, 8.479], [0.416, 9.106, 7.152], [7.251, 5.035, 12.396], [7.108, 8.424, 6.731], [0.661, 8.3, 12.342], [5.492, 5.781, 6.364], [1.964, 9.177, 6.602], [6.981, 8.761, 10.723], [2.901, 0.005, 15.318], [1.657, 3.068, 8.367], [7.347, 8.009, 8.29], [2.682, 3.722, 10.877], [7.551, 6.175, 10.077], [6.373, 9.893, 6.572], [4.988, 8.534, 12.334], [2.95, 6.917, 12.353], [0.031, 8.907, 10.976], [0.985, 2.749, 5.353], [1.237, 5.369, 5.479], [7.946, 1.965, 10.54], [6.233, 7.219, 6.098], [6.572, 4.59, 6.038], [0.334, 4.105, 6.05], [8.907, 3.468, 13.59], [3.805, 9.383, 20.268], [2.26, 8.115, 22.827], [0.496, 3.182, 24.642], [4.008, 7.001, 23.113], [5.754, 5.595, 22.628], [0.522, 1.437, 21.04], [9.205, 9.142, 19.027], [7.513, 0.375, 24.579], [5.576, 10.487, 20.504], [4.004, 3.186, 24.64], [0.503, 0.373, 24.585], [4.002, 1.75, 23.115], [6.922, 10.404, 16.845], [0.508, 6.998, 23.12], [7.388, 9.615, 15.07], [7.5, 3.184, 24.638], [6.001, 1.287, 19.05], [0.562, 6.664, 20.999], [9.243, 6.722, 19.374], [5.807, 8.777, 19.019], [9.251, 4.334, 24.215], [7.791, 7.241, 17.448], [5.519, 5.289, 20.58], [2.247, 0.338, 22.63], [0.435, 7.932, 19.32], [7.155, 2.618, 17.274], [7.652, 2.598, 19.23], [2.25, 4.333, 24.215], [2.213, 0.386, 20.508], [5.752, 2.866, 22.82], [9.246, 5.154, 20.541], [4.001, 5.625, 24.581], [0.498, 1.748, 23.113], [4.015, 8.434, 24.642], [0.273, 2.926, 18.381], [7.674, 1.526, 21.004], [5.753, 4.335, 24.209], [7.508, 8.434, 24.64], [5.759, 8.118, 22.818], [1.748, 5.974, 17.023], [4.783, 3.388, 16.811], [9.251, 5.594, 22.634], [2.122, 5.176, 20.495], [8.063, 5.574, 14.992], [9.261, 9.586, 24.211], [9.262, 8.116, 22.826], [4.032, 6.849, 20.931], [3.595, 7.337, 17.089], [7.483, 9.509, 20.686], [0.513, 8.431, 24.647], [1.655, 4.428, 18.303], [9.344, 0.174, 20.528], [4.116, 7.558, 15.183], [7.504, 1.75, 23.109], [5.761, 9.583, 24.21], [7.294, 6.831, 20.887], [3.987, 1.301, 21.009], [5.756, 0.341, 22.628], [7.499, 5.627, 24.587], [7.508, 7.001, 23.114], [4.005, 0.375, 24.583], [2.25, 2.862, 22.83], [9.257, 0.341, 22.624], [2.245, 5.59, 22.632], [3.88, 4.231, 20.514], [1.678, 1.344, 18.622], [9.133, 4.03, 18.77], [0.667, 9.482, 20.582], [0.502, 5.623, 24.592], [2.26, 9.584, 24.215], [0.037, 5.338, 16.061], [9.25, 2.868, 22.822], [5.664, 8.7, 15.061], [0.46, 4.072, 20.554], [0.23, 7.403, 17.3], [8.872, 1.369, 12.469], [8.862, 8.258, 15.139], [2.243, 0.094, 17.185], [7.645, 8.023, 19.376], [4.929, 5.849, 14.809], [2.663, 4.917, 15.563], [0.361, 1.622, 13.97], [5.806, 1.369, 17.014], [3.253, 2.623, 14.513], [0.617, 5.99, 13.437], [4.008, 0.675, 17.544], [6.28, 3.654, 14.365], [0.91, 3.97, 14.213], [5.305, 6.315, 18.87], [8.752, 0.73, 14.916], [7.271, 4.224, 20.45], [4.534, 4.008, 15.172], [2.193, 7.76, 14.601], [1.472, 3.04, 9.97], [9.065, 6.742, 16.181], [2.229, 6.731, 19.084], [5.266, 1.118, 15.086], [2.155, 9.162, 18.334], [4.075, 7.736, 19.102]]}, "structure_after_r2SCAN": {"cell_angstrom": [10.5, 10.5, 30.0], "elements": "Si O Si O O O O O O Si O O Si O O O Si O O O Si O O O Si O O O O O Si O Si Si Si Si Si Si O O O O O Si Si O O O Si O O Si O Si Si O O Si O Si O O O O Si O O O O O Si O O O O Hf O O O O Hf O O Hf O Hf Hf O O O O O Hf O Hf O Hf O Hf Hf Hf O Hf O Hf O Hf O Hf O O Hf O O Hf O Hf O O O O O O Hf Hf Hf Hf O O O O Hf O O O O O O O O O Hf O O O O O Th O Nb Nb O O O Nb O O O O Th O O O Nb O O Nb O O O Nb", "tags": "110101100111101110000000111110101111000111001001001010011001101110010001122221121222121211112112111212122211222112112211121112211222222211112212111111111111111111111111111", "positions_angstrom": [[1.254, 6.885, 12.976], [3.994, 2.446, 10.788], [9.562, 9.841, 6.64], [10.251, 2.33, 16.065], [8.583, 8.67, 6.032], [2.572, 3.799, 12.456], [5.599, 0.334, 11.391], [3.155, 3.699, 8.195], [9.185, 4.072, 5.935], [4.064, 7.192, 11.381], [3.393, 0.024, 10.017], [9.717, 10.217, 11.381], [7.806, 7.665, 9.782], [2.905, 9.26, 7.928], [3.537, 7.851, 10.011], [6.146, 3.807, 10.12], [2.713, 9.174, 9.506], [1.441, 1.63, 7.631], [7.373, 2.01, 6.115], [2.531, 6.176, 7.645], [7.741, 3.559, 6.566], [5.068, 5.57, 7.925], [2.299, 7.861, 5.704], [6.284, 1.317, 8.386], [4.065, 0.887, 11.165], [0.352, -0.18, 15.871], [9.355, 7.94, 10.126], [5.212, 6.101, 11.222], [7.084, 9.641, 13.077], [8.574, 0.166, 7.657], [6.058, 9.329, 11.877], [7.752, 3.458, 8.222], [3.376, 0.721, 14.095], [6.969, 2.585, 9.336], [6.524, 5.197, 10.885], [9.958, 0.982, 15.186], [7.122, 0.737, 7.13], [2.515, 6.272, 6.027], [0.587, 4.054, 7.651], [3.268, 0.522, 12.51], [8.943, 1.202, 18.334], [3.248, 5.097, 10.113], [2.121, 0.061, 5.727], [1.067, 1.28, 6.062], [7.299, 4.243, 13.716], [4.037, 5.784, 5.551], [10.129, 0.573, 5.728], [1.183, 9.088, 9.948], [3.575, 5.255, 8.479], [0.416, 9.106, 7.152], [7.244, 5.038, 12.309], [7.108, 8.424, 6.731], [0.528, 8.13, 12.259], [5.492, 5.781, 6.364], [1.964, 9.177, 6.602], [6.85, 8.595, 10.703], [2.807, -0.654, 14.811], [1.657, 3.068, 8.367], [7.347, 8.009, 8.29], [2.843, 3.636, 10.879], [7.506, 6.098, 9.983], [6.373, 9.893, 6.572], [4.761, 8.419, 12.268], [2.872, 6.884, 12.454], [-0.073, 8.859, 10.938], [0.985, 2.749, 5.353], [1.237, 5.369, 5.479], [7.895, 1.957, 10.48], [6.233, 7.219, 6.098], [6.572, 4.59, 6.038], [0.334, 4.105, 6.05], [8.53, 3.19, 13.519], [3.509, 9.145, 19.85], [1.844, 7.867, 22.148], [0.081, 2.934, 23.963], [3.593, 6.753, 22.435], [5.338, 5.347, 21.949], [0.14, 1.256, 20.301], [8.803, 8.883, 18.488], [7.097, 0.127, 23.9], [5.23, 10.462, 19.814], [3.589, 2.938, 23.961], [0.087, 0.124, 23.906], [3.586, 1.502, 22.436], [6.578, 10.384, 16.552], [0.093, 6.75, 22.441], [7.256, 9.122, 15.141], [7.085, 2.936, 23.959], [5.534, 1.402, 18.45], [-0.014, 6.43, 20.263], [8.743, 6.396, 18.276], [5.341, 8.804, 18.354], [8.835, 4.086, 23.536], [7.313, 7.66, 16.743], [5.187, 5.076, 19.9], [1.831, 0.09, 21.951], [0.004, 7.754, 18.717], [6.859, 2.578, 16.631], [7.343, 2.422, 18.559], [1.835, 4.085, 23.536], [1.826, 0.076, 19.846], [5.337, 2.618, 22.141], [8.834, 5.05, 19.797], [3.585, 5.377, 23.902], [0.083, 1.5, 22.434], [3.599, 8.185, 23.963], [0.073, 2.672, 18.148], [7.191, 1.239, 20.321], [5.338, 4.087, 23.53], [7.092, 8.186, 23.961], [5.343, 7.87, 22.14], [1.495, 5.956, 16.414], [4.409, 3.252, 16.221], [8.836, 5.346, 21.955], [1.793, 4.968, 19.762], [7.627, 5.231, 14.991], [8.846, 9.338, 23.532], [8.846, 7.868, 22.148], [3.65, 6.595, 20.274], [3.303, 7.329, 16.581], [7.022, 9.26, 20.03], [0.098, 8.183, 23.968], [1.304, 4.294, 17.788], [8.925, -0.084, 19.873], [3.812, 7.522, 14.593], [7.088, 1.502, 22.43], [5.346, 9.335, 23.531], [7.131, 6.569, 20.243], [3.555, 1.105, 20.343], [5.34, 0.093, 21.949], [7.084, 5.379, 23.908], [7.093, 6.753, 22.435], [3.589, 0.127, 23.904], [1.834, 2.614, 22.151], [8.841, 0.093, 21.945], [1.829, 5.342, 21.953], [3.559, 4.046, 19.737], [1.455, 1.089, 18.029], [8.857, 3.778, 18.198], [0.219, 9.252, 20.049], [0.087, 5.375, 23.913], [1.844, 9.336, 23.536], [-0.25, 5.186, 15.546], [8.835, 2.62, 22.143], [5.455, 8.466, 14.87], [0.107, 3.878, 19.99], [0.008, 7.342, 16.738], [8.402, 1.069, 12.43], [8.733, 7.713, 14.666], [2.069, -0.252, 16.673], [7.089, 7.846, 18.701], [4.425, 5.688, 14.463], [2.25, 4.56, 15.155], [-0.049, 1.385, 13.661], [5.482, 1.341, 16.427], [2.624, 2.102, 14.499], [0.451, 5.537, 12.729], [3.741, 0.426, 16.997], [5.85, 3.505, 13.873], [0.592, 3.642, 13.903], [5.229, 6.382, 18.37], [8.501, 0.362, 14.858], [6.906, 4.022, 19.782], [4.029, 3.806, 14.585], [1.649, 7.154, 14.54], [1.541, 3.061, 10.005], [8.784, 6.44, 15.94], [1.891, 6.6, 18.499], [4.922, 0.984, 14.567], [1.867, 9.014, 18.064], [3.722, 7.666, 18.585]]}, "run_times": ["melt and quench of 2 cells with the learned potential PET-MAD, 64 runs (171 atoms): 2,318 to 5,538 s each on 4 vCPUs (AMD EPYC, Intel Xeon).", "r²SCAN relaxation, 128 runs (171 atoms): 137 to 704 s each on 16 vCPUs (AMD EPYC, Intel Xeon).", "HSE06 single point, 4 runs (171 atoms): 494 to 1,164 s each on 16 vCPUs (AMD EPYC, Intel Xeon)."]}